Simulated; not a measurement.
{"formula": "La2BiAs", "space_group": "P6_3/mmc", "property": "Bader charges", "method": {"name": "r²SCAN+rVV10, with Bader's analysis of the density", "program": "our DFT code", "known_error": "In our tests on over 100 crystals, our DFT code's and VASP's mean charges of an element differed by 0.01 e in the median, and by about 0.3 e at most, in perchlorates, where our DFT code's match a calculation with all the electrons."}, "notes": ["A Bader charge is not an oxidation state: in a salt it's usually smaller, and in an alloy it also counts how the atoms share the space.", "Our own script averages the atoms' charges, and gives any maximum of the density on a bond between two like atoms of a non-metal or metalloid to those atoms.", "Electrons between the atoms, as in an electride, count as an atom's unless the density has a maximum there.", "The values leave out spin–orbit coupling."], "caution": "The crystal's structure or ground state is in some doubt; see the notes after the results.", "values": {"mean_charges_e": {"La": 1.61, "Bi": -1.49, "As": -1.73}, "mean_basin_volumes_Å3": {"La": 24.3, "Bi": 46.6, "As": 37.8}}, "structure": {"cell": {"a": 4.492, "c": 15.217}, "sites": [["La", "4f", "1/3", "2/3", 0.6132], ["Bi", "2c", "1/3", "2/3", 0.25], ["As", "2a", 0, 0, 0]], "relaxed_in": "r²SCAN+rVV10", "starting_structure": "a calculated one from the Alexandria database"}, "ground_state": {"method": "r²SCAN+rVV10", "program": "our DFT code", "energy_above_hull_meV_per_atom": 86, "magnetic_order": "none"}, "notes_on_the_results": {"notes": ["The remaining notes are on the crystal's structure and ground state.", "Another structure of this formula, one from Alexandria in space group R-3m, lies 63 meV per atom below the crystal.", "Spin–orbit coupling takes the ground state's density of states at the Fermi level from 0.12 to 0.20 per eV per atom."]}, "run_times": {"this_property": ["Our DFT code, r²SCAN+rVV10 single point with Bader charges (8 atoms, 484 k-points): 39 s on 4 vCPUs (Intel Xeon)."]}}